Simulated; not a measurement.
{"material": "amorphous Si₁₇Se₈₃", "nominal_atomic_percent": {"Se": 83.0, "Si": 17.0}, "how_its_cells_were_made": "A learned potential (a NEP) cooled 6 melts of about 100 atoms (starting temperature 1200 K) at 0.7 K/ps, under 0.3 GPa, and another, PET-MAD, annealed them. VASP, in r²SCAN+rVV10 without spin, then relaxed each glass's atoms and volume at 0 K. The melts were cooled under a load, which was chosen to bring six trial glasses near their measured densities. So fast a quench leaves more disorder than a real glass has, and the composition may really crystallise or unmix.", "cell": "Number 4 of 6. One cell's values scatter about the glass's.", "atoms_in_the_cell": {"Se": 83, "Si": 17}, "structure": {"method": "A learned potential's quench, last relaxed in r²SCAN+rVV10 by our DFT code.", "cubic_cell_side_angstrom": 14.468, "positions_angstrom": {"Se": [[5.41, 1.82, 3.79], [1.74, 14.31, 12.57], [5.27, 6.75, 0.68], [1.01, 4.98, 4.14], [8.22, 8.8, 13.8], [8.71, 1.9, 1.97], [10.62, 11.89, 0.36], [0.58, 7.05, 14.19], [6.03, 11.57, 11.2], [8.18, 3.92, 9.06], [0.54, 0.44, 6.85], [8.78, 9.14, 5.36], [12.94, 3.94, 14.08], [12.48, 0.69, 3.92], [14.04, 9.8, 1.99], [0.91, 10.39, 5.33], [9.47, 12.06, 6.93], [13.89, 12.22, 4.88], [11.61, 7.44, 13.08], [2.56, 10.61, 13.7], [3.83, 5.43, 8.99], [6.14, 10.53, 3.32], [12.28, 0.41, 13.0], [6.77, 6.02, 5.71], [8.63, 0.17, 13.07], [7.62, 13.77, 4.73], [6.35, 7.46, 7.41], [8.55, 7.07, 4.33], [3.97, 13.66, 6.12], [4.82, 9.1, 6.62], [3.25, 1.94, 0.74], [10.82, 8.26, 2.08], [3.42, 14.29, 10.96], [7.22, 11.63, 7.54], [1.75, 2.04, 13.4], [10.9, 11.91, 2.74], [14.06, 2.25, 10.81], [7.4, 11.68, 1.68], [13.19, 9.42, 10.3], [1.72, 5.14, 0.6], [10.47, 11.92, 11.44], [2.73, 12.0, 2.39], [13.43, 6.01, 10.31], [8.53, 3.45, 3.78], [10.76, 3.88, 11.74], [1.28, 2.7, 9.25], [2.55, 9.5, 11.62], [10.12, 6.99, 8.33], [13.92, 13.52, 1.45], [13.65, 7.17, 7.0], [3.2, 7.32, 12.07], [6.23, 13.67, 1.25], [1.69, 1.15, 3.62], [2.86, 7.8, 6.48], [6.7, 5.93, 11.82], [2.81, 4.07, 10.52], [3.27, 3.0, 6.49], [5.3, 2.91, 0.05], [11.88, 3.78, 8.12], [8.2, 2.61, 7.14], [12.15, 8.0, 5.37], [2.44, 7.39, 8.74], [4.83, 10.27, 14.34], [6.67, 13.0, 9.33], [3.31, 4.3, 4.61], [1.08, 11.94, 9.41], [10.68, 3.67, 4.64], [13.53, 13.15, 9.62], [6.29, 1.25, 7.63], [10.83, 10.54, 8.09], [12.22, 6.34, 2.19], [3.0, 8.51, 2.84], [7.57, 1.85, 11.76], [5.46, 7.85, 11.36], [8.86, 5.48, 0.4], [11.06, 1.56, 5.6], [5.64, 4.62, 1.61], [14.19, 3.78, 5.64], [5.29, 13.51, 12.21], [10.36, 0.71, 9.69], [13.82, 11.38, 13.04], [0.13, 10.01, 8.48], [14.35, 4.01, 1.56]], "Si": [[9.91, 7.5, 0.14], [12.2, 6.05, 8.37], [12.59, 12.94, 14.17], [4.23, 10.3, 2.07], [5.83, 0.43, 5.57], [10.52, 8.66, 6.81], [14.34, 1.55, 4.93], [10.47, 14.19, 11.76], [7.22, 6.74, 13.91], [7.11, 0.55, 2.89], [9.33, 2.57, 10.54], [2.5, 0.91, 5.74], [12.56, 3.9, 10.29], [12.92, 6.19, 14.46], [12.74, 11.56, 11.06], [13.17, 11.75, 2.76], [1.51, 10.21, 3.14]]}}, "density": {"method": "The volume that VASP's r²SCAN+rVV10 gave after the learned potential's quench.", "known_error": "It was about 4% under the measured density in 32 chalcogenide glasses and films.", "g_per_cm3": 3.86}, "thermal_conductivity": {"method": "Calculated by the harmonic theory of Allen and Feldman, in r²SCAN+rVV10 without spin, by our plane-wave PAW DFT code. That relaxed the cell's atoms again at its volume, to 0.003 eV/Å, and found its force constants by perturbation theory, at 300 eV and Γ. They were interpolated to 4×4×4 wavevectors, with the long-ranged forces of the Born charges. A mode's diffusivity sums its couplings to the others by the heat flux, and we gave that sum's delta function a Gaussian's standard deviation of 0.41 meV, which is four spacings of the lower half of the modes. The modes have Bose–Einstein statistics, and the structure is frozen at every temperature. Anharmonicity, the long free paths of sound waves, any electrons' heat and a film's interfaces are left out.", "known_error": "It usually reads low, and it failed its check on changes. For about 35 chalcogenide glasses and films at room temperature, it gave a median of about 0.75 of the measured value, and 0.6 to 1.15 for eight in ten. Most bulk selenides read about 0.7, as did Ge₂Sb₂Te₅, the best-measured film, while one laboratory's films and two Te-rich glasses mostly read high. It followed the changes among bulk Ge–Ga–Se glasses, but among like tellurides it did worse than assuming none. Other temperatures are unchecked, and many such glasses soften or crystallise below 600 K.", "at_300_k_w_per_m_k": 0.109, "along_x_y_and_z_at_300_k_w_per_m_k": [0.126, 0.0997, 0.101], "by_temperature_w_per_m_k": {"100 K": 0.0987, "150 K": 0.104, "200 K": 0.106, "250 K": 0.108, "300 K": 0.109, "400 K": 0.11, "500 K": 0.111, "600 K": 0.111}}, "dielectric_response": {"method": "Perturbation theory in r²SCAN+rVV10 by our DFT code, on one shifted k-point, with the ions' part from the harmonic modes at Γ. One soft mode can dominate that part in a cell.", "known_error": "These weren't checked against measurements, and defect levels in a quenched cell's gap can inflate them. In 99 chalcogenide cells the electronic constant was a median 6% above that of a method in VASP, and the static one 9%.", "electronic_dielectric_constant": 5.84, "static_dielectric_constant": 7.06, "mean_born_charges_e": {"Se": -0.45, "Si": 2.21}}, "run_times": ["r²SCAN+rVV10 relaxation, perturbation theory with a field and Allen–Feldman sums in our DFT code (100 atoms): 1,004 s on 16 vCPUs (AMD EPYC)."]}